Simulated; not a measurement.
{"material": "amorphous Al₀.₇B₀.₃O₁.₅ on 4H-SiC", "family": "amorphous insulators on GaN and silicon carbide", "design": {"channel": "4H-SiC", "host": "Al", "guest": "B", "share": 0.3, "nitrogen": 0}, "what": "one periodic stack of amorphous Al₀.₇B₀.₃O₁.₅ and 4H-SiC(0001), with two interfaces", "formula": "Al32B14C120H24O81Si120", "method": "Quenched from the melt with the learned potential PET-MAD, and partly relaxed in r²SCAN with the channel's inner planes held. The barriers use this stack's line-up, HSE06 edges for the channel, and dielectric-dependent PBE0 edges for the vibrating glass. The channel is two mirrored halves, whose backs are capped with hydrogen and face each other across a gap.", "check_against_measurements": {"summary": "Barriers for holes were compared with 18 photoemission values from three groups, mostly of simple oxides on GaN. A change of insulator within one group's values was 0.63 eV off, against 1.03 eV for predicting no change, but among the metal oxides alone it was hardly better than predicting no change. Barriers for electrons failed the same check (1.6 eV off, no better than no change), and oxynitrides, the interface's own dipole and the other properties are unchecked.", "properties": {"barrier for holes": {"bar": "missed, with an error in a change of 0.63 eV, where 0.5 was allowed and predicting no change gives 1.03", "least_change_taken_as_resolved": "0.65 eV"}}, "failed": {"barrier for electrons": "an error in a change of 1.63 eV, against a bar of 0.50 and 1.60 for predicting no change"}}, "known_limit": "Against 12 measured cases on GaN and SiC, ten of this method's conduction edges were within about 0.8 eV, as often high as low. MgO's was about 3 eV too low, and that of an oxide of Al and Ti 1.5 eV too high. So a change in the barrier for electrons between insulators was no better than predicting none.", "caveats": ["By our own rule, a cell is partly crystallised if its cations' strongest Bragg peak is over half a perfect crystal's. Glassy ones have 0.15 to 0.4 of it, and some lie between.", "The hybrid's gaps of these glasses can miss those of real films by about 2 eV either way. Silica's is 9.9 eV against a measured 8.9 (Afanas'ev and Stesmans, 2000), and MgO's barriers on GaN are 2.3 eV for holes and 0.1 for electrons, against a measured 1.2 and 2.8 (Supardan and colleagues, 2019)."], "against_photoemission": "This very pair wasn't compared. In the check's Al₂O₃ on 4H-SiC, the insulator's conduction edge over the channel's valence edge is 0.82 eV below one group's measured value, and the barrier for holes is 0.71 eV above one group's measured value. This design may miss by another amount.", "quench_ps": 13.8, "partly_crystallised": false, "strongest_bragg_peak_of_the_cations": 0.237, "barriers_ev": {"electrons": 1.142, "holes": 3.882}, "r2scan_gap_at_one_k_point_ev": 3.056, "largest_force_left_ev_angstrom": 0.125, "structure_from_learned_potential": {"lattice_angstrom": [[9.228, 5.328, 0.0], [-9.228, 5.328, 0.0], [0.0, 0.0, 46.318]], "sites_fractional": [["Si", 0.9979, 0.5036, 0.5907], ["Si", 0.1693, 0.8365, 0.5908], ["Si", 0.0044, 0.0127, 0.5938], ["Si", 0.165, 0.3327, 0.5928], ["Si", 0.3342, 0.6765, 0.5914], ["Si", 0.3426, 0.1725, 0.5942], ["Si", 0.5009, 0.4997, 0.5938], ["Si", 0.6694, 0.8336, 0.5909], ["Si", 0.5063, 0.0028, 0.591], ["Si", 0.6687, 0.3345, 0.5888], ["Si", 0.8365, 0.6655, 0.5913], ["Si", 0.8325, 0.1704, 0.5917], ["C", 0.1672, 0.6693, 0.5775], ["C", 0.3375, 0.0034, 0.579], ["C", 0.1737, 0.171, 0.579], ["C", 0.3339, 0.5051, 0.581], ["C", 0.5019, 0.8351, 0.5773], ["C", 0.5013, 0.337, 0.5778], ["C", 0.6683, 0.6653, 0.5789], ["C", 0.8356, 0.0036, 0.5785], ["C", 0.6675, 0.1673, 0.5765], ["C", 0.8344, 0.5015, 0.5761], ["C", 0.0023, 0.8401, 0.5799], ["C", 0.0012, 0.3366, 0.5785], ["Si", 0.1669, 0.6669, 0.5369], ["Si", 0.3342, 0.0013, 0.5377], ["Si", 0.1681, 0.1672, 0.538], ["Si", 0.3334, 0.5008, 0.5383], ["Si", 0.5001, 0.8336, 0.5369], ["Si", 0.4995, 0.334, 0.5374], ["Si", 0.6667, 0.6655, 0.5377], ["Si", 0.8341, 0.0008, 0.5377], ["Si", 0.6667, 0.1663, 0.5366], ["Si", 0.8333, 0.5001, 0.5364], ["Si", 0.0003, 0.8353, 0.538], ["Si", 0.0, 0.3336, 0.5376], ["C", 0.1667, 0.5, 0.5238], ["C", 0.3333, 0.8333, 0.5238], ["C", 0.1667, 1.0, 0.5238], ["C", 0.3333, 0.3333, 0.5238], ["C", 0.5, 0.6667, 0.5238], ["C", 0.5, 0.1667, 0.5238], ["C", 0.6667, 0.5, 0.5238], ["C", 0.8333, 0.8333, 0.5238], ["C", 0.6667, 1.0, 0.5238], ["C", 0.8333, 0.3333, 0.5238], ["C", 0.0, 0.6667, 0.5238], ["C", 0.0, 0.1667, 0.5238], ["Si", 0.1667, 0.5, 0.4829], ["Si", 0.3333, 0.8333, 0.4829], ["Si", 0.1667, 1.0, 0.4829], ["Si", 0.3333, 0.3333, 0.4829], ["Si", 0.5, 0.6667, 0.4829], ["Si", 0.5, 0.1667, 0.4829], ["Si", 0.6667, 0.5, 0.4829], ["Si", 0.8333, 0.8333, 0.4829], ["Si", 0.6667, 1.0, 0.4829], ["Si", 0.8333, 0.3333, 0.4829], ["Si", 0.0, 0.6667, 0.4829], ["Si", 0.0, 0.1667, 0.4829], ["C", 0.1667, 0.6667, 0.4693], ["C", 0.3333, 0.0, 0.4693], ["C", 0.1667, 0.1667, 0.4693], ["C", 0.3333, 0.5, 0.4693], ["C", 0.5, 0.8333, 0.4693], ["C", 0.5, 0.3333, 0.4693], ["C", 0.6667, 0.6667, 0.4693], ["C", 0.8333, 0.0, 0.4693], ["C", 0.6667, 0.1667, 0.4693], ["C", 0.8333, 0.5, 0.4693], ["C", 0.0, 0.8333, 0.4693], ["C", 0.0, 0.3333, 0.4693], ["Si", 0.1667, 0.6667, 0.4286], ["Si", 0.3333, 0.0, 0.4286], ["Si", 0.1667, 0.1667, 0.4286], ["Si", 0.3333, 0.5, 0.4286], ["Si", 0.5, 0.8333, 0.4286], ["Si", 0.5, 0.3333, 0.4286], ["Si", 0.6667, 0.6667, 0.4286], ["Si", 0.8333, 0.0, 0.4286], ["Si", 0.6667, 0.1667, 0.4286], ["Si", 0.8333, 0.5, 0.4286], ["Si", 0.0, 0.8333, 0.4286], ["Si", 0.0, 0.3333, 0.4286], ["C", 1.0, 0.5, 0.4151], ["C", 0.1667, 0.8333, 0.4151], ["C", 0.0, 0.0, 0.4151], ["C", 0.1667, 0.3333, 0.4151], ["C", 0.3333, 0.6667, 0.4151], ["C", 0.3333, 0.1667, 0.4151], ["C", 0.5, 0.5, 0.4151], ["C", 0.6667, 0.8333, 0.4151], ["C", 0.5, 1.0, 0.4151], ["C", 0.6667, 0.3333, 0.4151], ["C", 0.8333, 0.6667, 0.4151], ["C", 0.8333, 0.1667, 0.4151], ["Si", 1.0, 0.5, 0.3742], ["Si", 0.1667, 0.8333, 0.3742], ["Si", 0.0, 0.0, 0.3742], ["Si", 0.1667, 0.3333, 0.3742], ["Si", 0.3333, 0.6667, 0.3742], ["Si", 0.3333, 0.1667, 0.3742], ["Si", 0.5, 0.5, 0.3742], ["Si", 0.6667, 0.8333, 0.3742], ["Si", 0.5, 1.0, 0.3742], ["Si", 0.6667, 0.3333, 0.3742], ["Si", 0.8333, 0.6667, 0.3742], ["Si", 0.8333, 0.1667, 0.3742], ["C", 0.1667, 0.6667, 0.3606], ["C", 0.3333, 0.0, 0.3606], ["C", 0.1667, 0.1667, 0.3606], ["C", 0.3333, 0.5, 0.3606], ["C", 0.5, 0.8333, 0.3606], ["C", 0.5, 0.3333, 0.3606], ["C", 0.6667, 0.6667, 0.3606], ["C", 0.8333, 0.0, 0.3606], ["C", 0.6667, 0.1667, 0.3606], ["C", 0.8333, 0.5, 0.3606], ["C", 0.0, 0.8333, 0.3606], ["C", 0.0, 0.3333, 0.3606], ["H", 0.1667, 0.6667, 0.3375], ["H", 0.3333, 0.0, 0.3375], ["H", 0.1667, 0.1667, 0.3375], ["H", 0.3333, 0.5, 0.3375], ["H", 0.5, 0.8333, 0.3375], ["H", 0.5, 0.3333, 0.3375], ["H", 0.6667, 0.6667, 0.3375], ["H", 0.8333, 0.0, 0.3375], ["H", 0.6667, 0.1667, 0.3375], ["H", 0.8333, 0.5, 0.3375], ["H", 0.0, 0.8333, 0.3375], ["H", 0.0, 0.3333, 0.3375], ["Si", 0.9996, 0.5057, 0.0004], ["Si", 0.17, 0.8496, 0.9971], ["Si", 0.9986, 0.0056, 0.9993], ["Si", 0.1708, 0.3456, 0.0], ["Si", 0.3336, 0.6688, 0.0012], ["Si", 0.3374, 0.1774, 0.0023], ["Si", 0.5008, 0.5001, 0.002], ["Si", 0.6641, 0.8348, 0.9978], ["Si", 0.5025, 0.0046, 0.0006], ["Si", 0.6656, 0.3316, 0.0007], ["Si", 0.8392, 0.6646, 0.9979], ["Si", 0.8333, 0.1736, 0.9989], ["C", 0.1683, 0.6762, 0.012], ["C", 0.3364, 0.0077, 0.0132], ["C", 0.1675, 0.1744, 0.0133], ["C", 0.3363, 0.5054, 0.0149], ["C", 0.4993, 0.8355, 0.0133], ["C", 0.5032, 0.3371, 0.0154], ["C", 0.6711, 0.6698, 0.0113], ["C", 0.8309, 0.003, 0.0121], ["C", 0.6668, 0.1677, 0.0147], ["C", 0.8321, 0.4998, 0.0141], ["C", 0.9998, 0.8367, 0.0124], ["C", 0.0022, 0.3391, 0.0131], ["Si", 0.1668, 0.6691, 0.0537], ["Si", 0.3336, 0.0009, 0.0542], ["Si", 0.1664, 0.1681, 0.0543], ["Si", 0.3336, 0.5007, 0.055], ["Si", 0.5002, 0.8338, 0.0542], ["Si", 0.5007, 0.3336, 0.0553], ["Si", 0.6685, 0.6679, 0.0535], ["Si", 0.8325, 0.0003, 0.0535], ["Si", 0.6668, 0.1667, 0.0547], ["Si", 0.833, 0.5, 0.0544], ["Si", 0.9998, 0.8334, 0.0535], ["Si", 0.0001, 0.334, 0.0541], ["C", 0.1667, 0.5, 0.0678], ["C", 0.3333, 0.8333, 0.0678], ["C", 0.1667, 1.0, 0.0678], ["C", 0.3333, 0.3333, 0.0678], ["C", 0.5, 0.6667, 0.0678], ["C", 0.5, 0.1667, 0.0678], ["C", 0.6667, 0.5, 0.0678], ["C", 0.8333, 0.8333, 0.0678], ["C", 0.6667, 1.0, 0.0678], ["C", 0.8333, 0.3333, 0.0678], ["C", 0.0, 0.6667, 0.0678], ["C", 0.0, 0.1667, 0.0678], ["Si", 0.1667, 0.5, 0.1087], ["Si", 0.3333, 0.8333, 0.1087], ["Si", 0.1667, 1.0, 0.1087], ["Si", 0.3333, 0.3333, 0.1087], ["Si", 0.5, 0.6667, 0.1087], ["Si", 0.5, 0.1667, 0.1087], ["Si", 0.6667, 0.5, 0.1087], ["Si", 0.8333, 0.8333, 0.1087], ["Si", 0.6667, 1.0, 0.1087], ["Si", 0.8333, 0.3333, 0.1087], ["Si", 0.0, 0.6667, 0.1087], ["Si", 0.0, 0.1667, 0.1087], ["C", 0.1667, 0.6667, 0.1223], ["C", 0.3333, 0.0, 0.1223], ["C", 0.1667, 0.1667, 0.1223], ["C", 0.3333, 0.5, 0.1223], ["C", 0.5, 0.8333, 0.1223], ["C", 0.5, 0.3333, 0.1223], ["C", 0.6667, 0.6667, 0.1223], ["C", 0.8333, 0.0, 0.1223], ["C", 0.6667, 0.1667, 0.1223], ["C", 0.8333, 0.5, 0.1223], ["C", 0.0, 0.8333, 0.1223], ["C", 0.0, 0.3333, 0.1223], ["Si", 0.1667, 0.6667, 0.1631], ["Si", 0.3333, 0.0, 0.1631], ["Si", 0.1667, 0.1667, 0.1631], ["Si", 0.3333, 0.5, 0.1631], ["Si", 0.5, 0.8333, 0.1631], ["Si", 0.5, 0.3333, 0.1631], ["Si", 0.6667, 0.6667, 0.1631], ["Si", 0.8333, 0.0, 0.1631], ["Si", 0.6667, 0.1667, 0.1631], ["Si", 0.8333, 0.5, 0.1631], ["Si", 0.0, 0.8333, 0.1631], ["Si", 0.0, 0.3333, 0.1631], ["C", 1.0, 0.5, 0.1766], ["C", 0.1667, 0.8333, 0.1766], ["C", 0.0, 0.0, 0.1766], ["C", 0.1667, 0.3333, 0.1766], ["C", 0.3333, 0.6667, 0.1766], ["C", 0.3333, 0.1667, 0.1766], ["C", 0.5, 0.5, 0.1766], ["C", 0.6667, 0.8333, 0.1766], ["C", 0.5, 1.0, 0.1766], ["C", 0.6667, 0.3333, 0.1766], ["C", 0.8333, 0.6667, 0.1766], ["C", 0.8333, 0.1667, 0.1766], ["Si", 1.0, 0.5, 0.2174], ["Si", 0.1667, 0.8333, 0.2174], ["Si", 0.0, 0.0, 0.2174], ["Si", 0.1667, 0.3333, 0.2174], ["Si", 0.3333, 0.6667, 0.2174], ["Si", 0.3333, 0.1667, 0.2174], ["Si", 0.5, 0.5, 0.2174], ["Si", 0.6667, 0.8333, 0.2174], ["Si", 0.5, 1.0, 0.2174], ["Si", 0.6667, 0.3333, 0.2174], ["Si", 0.8333, 0.6667, 0.2174], ["Si", 0.8333, 0.1667, 0.2174], ["C", 0.1667, 0.6667, 0.2311], ["C", 0.3333, 0.0, 0.2311], ["C", 0.1667, 0.1667, 0.2311], ["C", 0.3333, 0.5, 0.2311], ["C", 0.5, 0.8333, 0.2311], ["C", 0.5, 0.3333, 0.2311], ["C", 0.6667, 0.6667, 0.2311], ["C", 0.8333, 0.0, 0.2311], ["C", 0.6667, 0.1667, 0.2311], ["C", 0.8333, 0.5, 0.2311], ["C", 0.0, 0.8333, 0.2311], ["C", 0.0, 0.3333, 0.2311], ["H", 0.1667, 0.6667, 0.2542], ["H", 0.3333, 0.0, 0.2542], ["H", 0.1667, 0.1667, 0.2542], ["H", 0.3333, 0.5, 0.2542], ["H", 0.5, 0.8333, 0.2542], ["H", 0.5, 0.3333, 0.2542], ["H", 0.6667, 0.6667, 0.2542], ["H", 0.8333, 0.0, 0.2542], ["H", 0.6667, 0.1667, 0.2542], ["H", 0.8333, 0.5, 0.2542], ["H", 0.0, 0.8333, 0.2542], ["H", 0.0, 0.3333, 0.2542], ["O", 0.6696, 0.2695, 0.909], ["Al", 0.8511, 0.4297, 0.8905], ["B", 0.2631, 0.7874, 0.6412], ["B", 0.2676, 0.792, 0.698], ["Al", 0.9486, 0.2052, 0.8541], ["O", 0.4076, 0.5741, 0.7333], ["O", 0.6791, 0.1974, 0.7882], ["O", 0.5237, 0.5588, 0.7756], ["O", 0.027, 0.5076, 0.7457], ["O", 0.8921, 0.5551, 0.6685], ["O", 0.3673, 0.4309, 0.8243], ["O", 0.8362, 0.1637, 0.8213], ["O", 0.6537, 0.6557, 0.7309], ["Al", 0.8111, 0.5819, 0.8479], ["Al", 0.7039, 0.9587, 0.8289], ["O", 0.1367, 0.3423, 0.7177], ["Al", 0.6736, 0.1411, 0.6478], ["O", 0.4196, 0.303, 0.8706], ["Al", 0.6854, 0.6569, 0.7992], ["B", 0.2243, 0.2837, 0.7052], ["O", 0.2738, 0.8293, 0.8526], ["Al", 0.1675, 0.0427, 0.9475], ["O", 0.6434, 0.9879, 0.6719], ["O", 0.3315, 0.6508, 0.965], ["O", 0.1687, 0.9298, 0.7632], ["O", 0.1441, 0.3116, 0.6278], ["O", 0.8581, 0.6417, 0.9627], ["Al", 0.4742, 0.3476, 0.833], ["O", 0.6952, 0.8036, 0.8153], ["O", 0.0068, 0.1899, 0.6693], ["Al", 0.0998, 0.5353, 0.7878], ["Al", 0.2642, 0.4764, 0.8478], ["Al", 0.7486, 0.4216, 0.688], ["O", 0.461, 0.3507, 0.9247], ["O", 0.6545, 0.8198, 0.6253], ["B", 0.6746, 0.9927, 0.7021], ["O", 0.5247, 0.9973, 0.6269], ["O", 0.1094, 0.9848, 0.8091], ["O", 0.2629, 0.8869, 0.7179], ["Al", 0.6617, 0.1117, 0.887], ["Al", 0.0206, 0.8105, 0.792], ["O", 0.0144, 0.0223, 0.9648], ["Al", 0.2917, 0.0894, 0.7903], ["O", 0.1822, 0.895, 0.9629], ["O", 0.6483, 0.3118, 0.9659], ["O", 0.6579, 0.038, 0.9207], ["Al", 0.299, 0.8666, 0.7566], ["B", 0.5334, 0.5959, 0.7466], ["Al", 0.4578, 0.7132, 0.7074], ["O", 0.6548, 0.5043, 0.8233], ["O", 0.8221, 0.1765, 0.6264], ["O", 0.559, 0.9605, 0.809], ["O", 0.8221, 0.1901, 0.9647], ["B", 0.5594, 0.0605, 0.7918], ["O", 0.9072, 0.0246, 0.8523], ["O", 0.3306, 0.2554, 0.7776], ["O", 0.1806, 0.8265, 0.6263], ["B", 0.9149, 0.4627, 0.7273], ["B", 0.9194, 0.5671, 0.949], ["O", 0.4227, 0.7823, 0.911], ["O", 0.4257, 0.0253, 0.7769], ["Al", 0.561, 0.3465, 0.8972], ["O", 0.6244, 0.9483, 0.8641], ["O", 0.4028, 0.1559, 0.8243], ["O", 0.8472, 0.2596, 0.8764], ["O", 0.9132, 0.541, 0.9204], ["B", 0.3511, 0.6355, 0.9035], ["O", 0.9667, 0.8316, 0.7202], ["Al", 0.4354, 0.8542, 0.8728], ["B", 0.815, 0.2549, 0.8016], ["Al", 0.9583, 0.242, 0.7007], ["Al", 0.0126, 0.9501, 0.8425], ["O", 0.8486, 0.6477, 0.626], ["O", 0.7114, 0.4745, 0.8774], ["O", 0.6686, 0.3222, 0.6237], ["O", 0.4681, 0.0461, 0.878], ["O", 0.3726, 0.1836, 0.629], ["O", 0.0777, 0.6891, 0.8033], ["Al", 0.8292, 0.6848, 0.7364], ["B", 0.4351, 0.3416, 0.9525], ["O", 0.2622, 0.6943, 0.7641], ["B", 0.049, 0.1827, 0.6425], ["O", 0.292, 0.8285, 0.6695], ["O", 0.8015, 0.0897, 0.7131], ["O", 0.1907, 0.3866, 0.9646], ["O", 0.3396, 0.7222, 0.6286], ["Al", 0.4729, 0.5051, 0.6667], ["O", 0.3524, 0.6251, 0.8735], ["O", 0.9174, 0.7615, 0.8364], ["O", 0.1962, 0.1479, 0.7141], ["O", 0.1764, 0.0356, 0.8629], ["O", 0.0099, 0.0498, 0.6285], ["O", 0.959, 0.5545, 0.8596], ["O", 0.8879, 0.3659, 0.7052], ["O", 0.6315, 0.2394, 0.6729], ["Al", 0.138, 0.9704, 0.7246], ["O", 0.1781, 0.5453, 0.827], ["O", 0.9955, 0.5179, 0.9653], ["O", 0.5983, 0.4483, 0.6757], ["O", 0.284, 0.5205, 0.9211], ["O", 0.8442, 0.709, 0.776], ["O", 0.1971, 0.442, 0.7744], ["O", 0.184, 0.126, 0.9154], ["Al", 0.3347, 0.4128, 0.7857], ["O", 0.2693, 0.669, 0.707], ["Al", 0.3329, 0.0261, 0.8536], ["Al", 0.2258, 0.2002, 0.8824], ["Al", 0.6743, 0.182, 0.946], ["B", 0.2666, 0.5176, 0.9511], ["O", 0.9205, 0.3905, 0.7977], ["Al", 0.2096, 0.5269, 0.7389], ["B", 0.9085, 0.5752, 0.6403], ["O", 0.6381, 0.8253, 0.9631], ["O", 0.1431, 0.3005, 0.8639], ["O", 0.5141, 0.007, 0.9645], ["O", 0.562, 0.8886, 0.7184], ["O", 0.4952, 0.6817, 0.6725], ["O", 0.4816, 0.4681, 0.9673], ["Al", 0.5338, 0.3061, 0.6481], ["Al", 0.5458, 0.8851, 0.9416], ["O", 0.8144, 0.5126, 0.7256], ["Al", 0.1199, 0.665, 0.8393], ["Al", 0.5365, 0.8356, 0.6479], ["O", 0.3257, 0.3706, 0.6859], ["O", 0.9898, 0.5248, 0.6255], ["O", 0.3407, 0.2008, 0.9656], ["O", 0.4909, 0.4781, 0.6291]]}, "structure_after_r2scan": {"lattice_angstrom": [[9.228, 5.328, 0.0], [-9.228, 5.328, 0.0], [0.0, 0.0, 46.318]], "sites_fractional": [["Si", 0.9962, 0.5006, 0.5911], ["Si", 0.1725, 0.8331, 0.5915], ["Si", 0.0035, 0.0062, 0.5924], ["Si", 0.1615, 0.3276, 0.5928], ["Si", 0.3342, 0.6712, 0.5908], ["Si", 0.3394, 0.1711, 0.5932], ["Si", 0.4997, 0.5013, 0.5932], ["Si", 0.6698, 0.8347, 0.5901], ["Si", 0.5031, 0.0055, 0.5908], ["Si", 0.6692, 0.3356, 0.5893], ["Si", 0.8364, 0.6631, 0.5921], ["Si", 0.8287, 0.1637, 0.5915], ["C", 0.1671, 0.6656, 0.5777], ["C", 0.3347, 0.0023, 0.5785], ["C", 0.1714, 0.1684, 0.5784], ["C", 0.331, 0.5003, 0.5803], ["C", 0.5009, 0.8357, 0.5778], ["C", 0.5005, 0.3375, 0.5781], ["C", 0.6685, 0.6655, 0.579], ["C", 0.8357, 0.0005, 0.5775], ["C", 0.667, 0.1674, 0.5765], ["C", 0.8344, 0.501, 0.5762], ["C", 0.0034, 0.8357, 0.5804], ["C", 0.9983, 0.333, 0.5791], ["Si", 0.1668, 0.6662, 0.537], ["Si", 0.3335, 0.0009, 0.5375], ["Si", 0.1679, 0.1669, 0.5377], ["Si", 0.3324, 0.4995, 0.5379], ["Si", 0.4999, 0.8341, 0.5371], ["Si", 0.4996, 0.3344, 0.5375], ["Si", 0.6671, 0.6656, 0.5377], ["Si", 0.8339, 0.0002, 0.5372], ["Si", 0.6668, 0.1664, 0.5367], ["Si", 0.8333, 0.5, 0.5366], ["Si", 0.0007, 0.8341, 0.5381], ["Si", 0.9993, 0.333, 0.5378], ["C", 0.1667, 0.5, 0.5238], ["C", 0.3333, 0.8333, 0.5238], ["C", 0.1667, 1.0, 0.5238], ["C", 0.3333, 0.3333, 0.5238], ["C", 0.5, 0.6667, 0.5238], ["C", 0.5, 0.1667, 0.5238], ["C", 0.6667, 0.5, 0.5238], ["C", 0.8333, 0.8333, 0.5238], ["C", 0.6667, 1.0, 0.5238], ["C", 0.8333, 0.3333, 0.5238], ["C", 0.0, 0.6667, 0.5238], ["C", 0.0, 0.1667, 0.5238], ["Si", 0.1667, 0.5, 0.4829], ["Si", 0.3333, 0.8333, 0.4829], ["Si", 0.1667, 1.0, 0.4829], ["Si", 0.3333, 0.3333, 0.4829], ["Si", 0.5, 0.6667, 0.4829], ["Si", 0.5, 0.1667, 0.4829], ["Si", 0.6667, 0.5, 0.4829], ["Si", 0.8333, 0.8333, 0.4829], ["Si", 0.6667, 1.0, 0.4829], ["Si", 0.8333, 0.3333, 0.4829], ["Si", 0.0, 0.6667, 0.4829], ["Si", 0.0, 0.1667, 0.4829], ["C", 0.1667, 0.6667, 0.4693], ["C", 0.3333, 0.0, 0.4693], ["C", 0.1667, 0.1667, 0.4693], ["C", 0.3333, 0.5, 0.4693], ["C", 0.5, 0.8333, 0.4693], ["C", 0.5, 0.3333, 0.4693], ["C", 0.6667, 0.6667, 0.4693], ["C", 0.8333, 0.0, 0.4693], ["C", 0.6667, 0.1667, 0.4693], ["C", 0.8333, 0.5, 0.4693], ["C", 0.0, 0.8333, 0.4693], ["C", 0.0, 0.3333, 0.4693], ["Si", 0.1667, 0.6667, 0.4286], ["Si", 0.3333, 0.0, 0.4286], ["Si", 0.1667, 0.1667, 0.4286], ["Si", 0.3333, 0.5, 0.4286], ["Si", 0.5, 0.8333, 0.4286], ["Si", 0.5, 0.3333, 0.4286], ["Si", 0.6667, 0.6667, 0.4286], ["Si", 0.8333, 0.0, 0.4286], ["Si", 0.6667, 0.1667, 0.4286], ["Si", 0.8333, 0.5, 0.4286], ["Si", 0.0, 0.8333, 0.4286], ["Si", 0.0, 0.3333, 0.4286], ["C", 1.0, 0.5, 0.4151], ["C", 0.1667, 0.8333, 0.4151], ["C", 0.0, 0.0, 0.4151], ["C", 0.1667, 0.3333, 0.4151], ["C", 0.3333, 0.6667, 0.4151], ["C", 0.3333, 0.1667, 0.4151], ["C", 0.5, 0.5, 0.4151], ["C", 0.6667, 0.8333, 0.4151], ["C", 0.5, 1.0, 0.4151], ["C", 0.6667, 0.3333, 0.4151], ["C", 0.8333, 0.6667, 0.4151], ["C", 0.8333, 0.1667, 0.4151], ["Si", 1.0, 0.5, 0.3742], ["Si", 0.1667, 0.8333, 0.3742], ["Si", 0.0, 0.0, 0.3742], ["Si", 0.1667, 0.3333, 0.3742], ["Si", 0.3333, 0.6667, 0.3742], ["Si", 0.3333, 0.1667, 0.3742], ["Si", 0.5, 0.5, 0.3742], ["Si", 0.6667, 0.8333, 0.3742], ["Si", 0.5, 1.0, 0.3742], ["Si", 0.6667, 0.3333, 0.3742], ["Si", 0.8333, 0.6667, 0.3742], ["Si", 0.8333, 0.1667, 0.3742], ["C", 0.1667, 0.6667, 0.3606], ["C", 0.3333, 0.0, 0.3606], ["C", 0.1667, 0.1667, 0.3606], ["C", 0.3333, 0.5, 0.3606], ["C", 0.5, 0.8333, 0.3606], ["C", 0.5, 0.3333, 0.3606], ["C", 0.6667, 0.6667, 0.3606], ["C", 0.8333, 0.0, 0.3606], ["C", 0.6667, 0.1667, 0.3606], ["C", 0.8333, 0.5, 0.3606], ["C", 0.0, 0.8333, 0.3606], ["C", 0.0, 0.3333, 0.3606], ["H", 0.1667, 0.6667, 0.3375], ["H", 0.3333, 0.0, 0.3375], ["H", 0.1667, 0.1667, 0.3375], ["H", 0.3333, 0.5, 0.3375], ["H", 0.5, 0.8333, 0.3375], ["H", 0.5, 0.3333, 0.3375], ["H", 0.6667, 0.6667, 0.3375], ["H", 0.8333, 0.0, 0.3375], ["H", 0.6667, 0.1667, 0.3375], ["H", 0.8333, 0.5, 0.3375], ["H", 0.0, 0.8333, 0.3375], ["H", 0.0, 0.3333, 0.3375], ["Si", 0.9969, 0.4999, 0.0005], ["Si", 0.1673, 0.8415, 0.9978], ["Si", 0.9966, 0.9996, 0.9996], ["Si", 0.167, 0.3386, 0.001], ["Si", 0.331, 0.6626, 0.0013], ["Si", 0.3345, 0.1716, 0.0026], ["Si", 0.4982, 0.4945, 0.0018], ["Si", 0.6619, 0.8284, 0.9981], ["Si", 0.4984, 0.9972, 0.0011], ["Si", 0.6623, 0.3244, 0.0003], ["Si", 0.8362, 0.6584, 0.9978], ["Si", 0.8301, 0.1666, 0.9989], ["C", 0.1663, 0.67, 0.0121], ["C", 0.3338, 0.0024, 0.0134], ["C", 0.1651, 0.1689, 0.0137], ["C", 0.3345, 0.5002, 0.015], ["C", 0.4968, 0.8296, 0.0135], ["C", 0.5012, 0.3322, 0.0152], ["C", 0.6687, 0.664, 0.0113], ["C", 0.8292, 0.9977, 0.0122], ["C", 0.6641, 0.1617, 0.0146], ["C", 0.8293, 0.4939, 0.0139], ["C", 0.9973, 0.8307, 0.0125], ["C", 0.9986, 0.3333, 0.0132], ["Si", 0.1665, 0.668, 0.0538], ["Si", 0.3334, 0.0003, 0.0544], ["Si", 0.1661, 0.1673, 0.0545], ["Si", 0.3335, 0.5001, 0.0551], ["Si", 0.4996, 0.8327, 0.0543], ["Si", 0.5006, 0.333, 0.0552], ["Si", 0.668, 0.6666, 0.0535], ["Si", 0.8321, 0.9993, 0.0535], ["Si", 0.6663, 0.1658, 0.0546], ["Si", 0.8322, 0.4987, 0.0543], ["Si", 0.9991, 0.8321, 0.0536], ["Si", 0.9992, 0.3329, 0.0541], ["C", 0.1667, 0.5, 0.0678], ["C", 0.3333, 0.8333, 0.0678], ["C", 0.1667, 1.0, 0.0678], ["C", 0.3333, 0.3333, 0.0678], ["C", 0.5, 0.6667, 0.0678], ["C", 0.5, 0.1667, 0.0678], ["C", 0.6667, 0.5, 0.0678], ["C", 0.8333, 0.8333, 0.0678], ["C", 0.6667, 1.0, 0.0678], ["C", 0.8333, 0.3333, 0.0678], ["C", 0.0, 0.6667, 0.0678], ["C", 0.0, 0.1667, 0.0678], ["Si", 0.1667, 0.5, 0.1087], ["Si", 0.3333, 0.8333, 0.1087], ["Si", 0.1667, 1.0, 0.1087], ["Si", 0.3333, 0.3333, 0.1087], ["Si", 0.5, 0.6667, 0.1087], ["Si", 0.5, 0.1667, 0.1087], ["Si", 0.6667, 0.5, 0.1087], ["Si", 0.8333, 0.8333, 0.1087], ["Si", 0.6667, 1.0, 0.1087], ["Si", 0.8333, 0.3333, 0.1087], ["Si", 0.0, 0.6667, 0.1087], ["Si", 0.0, 0.1667, 0.1087], ["C", 0.1667, 0.6667, 0.1223], ["C", 0.3333, 0.0, 0.1223], ["C", 0.1667, 0.1667, 0.1223], ["C", 0.3333, 0.5, 0.1223], ["C", 0.5, 0.8333, 0.1223], ["C", 0.5, 0.3333, 0.1223], ["C", 0.6667, 0.6667, 0.1223], ["C", 0.8333, 0.0, 0.1223], ["C", 0.6667, 0.1667, 0.1223], ["C", 0.8333, 0.5, 0.1223], ["C", 0.0, 0.8333, 0.1223], ["C", 0.0, 0.3333, 0.1223], ["Si", 0.1667, 0.6667, 0.1631], ["Si", 0.3333, 0.0, 0.1631], ["Si", 0.1667, 0.1667, 0.1631], ["Si", 0.3333, 0.5, 0.1631], ["Si", 0.5, 0.8333, 0.1631], ["Si", 0.5, 0.3333, 0.1631], ["Si", 0.6667, 0.6667, 0.1631], ["Si", 0.8333, 0.0, 0.1631], ["Si", 0.6667, 0.1667, 0.1631], ["Si", 0.8333, 0.5, 0.1631], ["Si", 0.0, 0.8333, 0.1631], ["Si", 0.0, 0.3333, 0.1631], ["C", 1.0, 0.5, 0.1766], ["C", 0.1667, 0.8333, 0.1766], ["C", 0.0, 0.0, 0.1766], ["C", 0.1667, 0.3333, 0.1766], ["C", 0.3333, 0.6667, 0.1766], ["C", 0.3333, 0.1667, 0.1766], ["C", 0.5, 0.5, 0.1766], ["C", 0.6667, 0.8333, 0.1766], ["C", 0.5, 1.0, 0.1766], ["C", 0.6667, 0.3333, 0.1766], ["C", 0.8333, 0.6667, 0.1766], ["C", 0.8333, 0.1667, 0.1766], ["Si", 1.0, 0.5, 0.2174], ["Si", 0.1667, 0.8333, 0.2174], ["Si", 0.0, 0.0, 0.2174], ["Si", 0.1667, 0.3333, 0.2174], ["Si", 0.3333, 0.6667, 0.2174], ["Si", 0.3333, 0.1667, 0.2174], ["Si", 0.5, 0.5, 0.2174], ["Si", 0.6667, 0.8333, 0.2174], ["Si", 0.5, 1.0, 0.2174], ["Si", 0.6667, 0.3333, 0.2174], ["Si", 0.8333, 0.6667, 0.2174], ["Si", 0.8333, 0.1667, 0.2174], ["C", 0.1667, 0.6667, 0.2311], ["C", 0.3333, 0.0, 0.2311], ["C", 0.1667, 0.1667, 0.2311], ["C", 0.3333, 0.5, 0.2311], ["C", 0.5, 0.8333, 0.2311], ["C", 0.5, 0.3333, 0.2311], ["C", 0.6667, 0.6667, 0.2311], ["C", 0.8333, 0.0, 0.2311], ["C", 0.6667, 0.1667, 0.2311], ["C", 0.8333, 0.5, 0.2311], ["C", 0.0, 0.8333, 0.2311], ["C", 0.0, 0.3333, 0.2311], ["H", 0.1667, 0.6667, 0.2542], ["H", 0.3333, 0.0, 0.2542], ["H", 0.1667, 0.1667, 0.2542], ["H", 0.3333, 0.5, 0.2542], ["H", 0.5, 0.8333, 0.2542], ["H", 0.5, 0.3333, 0.2542], ["H", 0.6667, 0.6667, 0.2542], ["H", 0.8333, 0.0, 0.2542], ["H", 0.6667, 0.1667, 0.2542], ["H", 0.8333, 0.5, 0.2542], ["H", 0.0, 0.8333, 0.2542], ["H", 0.0, 0.3333, 0.2542], ["O", 0.6478, 0.2351, 0.9094], ["Al", 0.8282, 0.3936, 0.8917], ["B", 0.2664, 0.7634, 0.642], ["B", 0.2472, 0.7343, 0.6991], ["Al", 0.9235, 0.1638, 0.8543], ["O", 0.3758, 0.5059, 0.7356], ["O", 0.6507, 0.1504, 0.7889], ["O", 0.4969, 0.5051, 0.7778], ["O", 0.0022, 0.4528, 0.7455], ["O", 0.861, 0.5159, 0.6683], ["O", 0.3414, 0.3823, 0.8254], ["O", 0.8123, 0.1226, 0.8215], ["O", 0.6225, 0.5878, 0.7323], ["Al", 0.7893, 0.5373, 0.8477], ["Al", 0.687, 0.9147, 0.8294], ["O", 0.1067, 0.2784, 0.7191], ["Al", 0.664, 0.0463, 0.6486], ["O", 0.3972, 0.2577, 0.8705], ["Al", 0.6615, 0.6085, 0.7998], ["B", 0.1926, 0.2178, 0.7061], ["O", 0.2529, 0.7876, 0.853], ["Al", 0.1643, 0.0264, 0.9486], ["O", 0.6001, 0.8887, 0.6717], ["O", 0.3293, 0.6424, 0.9646], ["O", 0.1428, 0.874, 0.7639], ["O", 0.1394, 0.2982, 0.628], ["O", 0.8511, 0.6298, 0.9626], ["Al", 0.4505, 0.3, 0.8329], ["O", 0.6743, 0.7574, 0.8156], ["O", 0.9948, 0.1609, 0.6681], ["Al", 0.0753, 0.4863, 0.7888], ["Al", 0.2429, 0.4337, 0.8489], ["Al", 0.731, 0.3585, 0.6848], ["O", 0.4516, 0.34, 0.9242], ["O", 0.6566, 0.8308, 0.6249], ["B", 0.6451, 0.9171, 0.7013], ["O", 0.5115, 0.0219, 0.6268], ["O", 0.0852, 0.9368, 0.809], ["O", 0.2383, 0.8252, 0.7196], ["Al", 0.6417, 0.0755, 0.8875], ["Al", 0.9926, 0.759, 0.7931], ["O", 0.0134, 0.0131, 0.9652], ["Al", 0.2664, 0.0383, 0.7906], ["O", 0.1798, 0.8809, 0.9633], ["O", 0.6419, 0.2965, 0.9656], ["O", 0.6422, 0.0089, 0.9215], ["Al", 0.2716, 0.8083, 0.7584], ["B", 0.504, 0.5318, 0.7485], ["Al", 0.4355, 0.644, 0.7092], ["O", 0.6315, 0.4561, 0.8235], ["O", 0.8119, 0.144, 0.6261], ["O", 0.54, 0.9118, 0.809], ["O", 0.8156, 0.1766, 0.9645], ["B", 0.5347, 0.0106, 0.7926], ["O", 0.8841, 0.9826, 0.8509], ["O", 0.3064, 0.2059, 0.7785], ["O", 0.1986, 0.8188, 0.6265], ["B", 0.8915, 0.4098, 0.7268], ["B", 0.9068, 0.5491, 0.9492], ["O", 0.4113, 0.7536, 0.9102], ["O", 0.3986, 0.9705, 0.7781], ["Al", 0.5389, 0.3112, 0.8974], ["O", 0.608, 0.9124, 0.8642], ["O", 0.3776, 0.1079, 0.8246], ["O", 0.8249, 0.2223, 0.8765], ["O", 0.889, 0.5097, 0.921], ["B", 0.3389, 0.6068, 0.9034], ["O", 0.939, 0.7683, 0.7211], ["Al", 0.4195, 0.8193, 0.8722], ["B", 0.7877, 0.2112, 0.802], ["Al", 0.933, 0.1893, 0.7], ["Al", 0.9886, 0.9055, 0.8421], ["O", 0.8456, 0.6415, 0.627], ["O", 0.6893, 0.4352, 0.8772], ["O", 0.6709, 0.3332, 0.6237], ["O", 0.4487, 0.0074, 0.8777], ["O", 0.3673, 0.1841, 0.6284], ["O", 0.0564, 0.6427, 0.8039], ["Al", 0.8004, 0.6217, 0.737], ["B", 0.4281, 0.3321, 0.9523], ["O", 0.2351, 0.6356, 0.7654], ["B", 0.0444, 0.1646, 0.6414], ["O", 0.2657, 0.7756, 0.6712], ["O", 0.7733, 0.0302, 0.7086], ["O", 0.1841, 0.3767, 0.9657], ["O", 0.3454, 0.6992, 0.6294], ["Al", 0.4414, 0.4138, 0.6652], ["O", 0.3363, 0.5873, 0.8736], ["O", 0.8947, 0.7163, 0.8354], ["O", 0.1628, 0.0821, 0.7151], ["O", 0.1504, 0.9916, 0.863], ["O", 0.0101, 0.0352, 0.6273], ["O", 0.9383, 0.5151, 0.8604], ["O", 0.8713, 0.3177, 0.7041], ["O", 0.6428, 0.1734, 0.6703], ["Al", 0.1101, 0.9065, 0.7254], ["O", 0.1523, 0.4973, 0.8281], ["O", 0.992, 0.5103, 0.9652], ["O", 0.5594, 0.3489, 0.6732], ["O", 0.2703, 0.497, 0.9219], ["O", 0.8178, 0.6551, 0.7764], ["O", 0.1635, 0.3829, 0.776], ["O", 0.1799, 0.0937, 0.9152], ["Al", 0.3057, 0.3604, 0.7869], ["O", 0.2516, 0.6115, 0.7075], ["Al", 0.3082, 0.9829, 0.8544], ["Al", 0.2039, 0.1586, 0.8819], ["Al", 0.6622, 0.1587, 0.9466], ["B", 0.2602, 0.505, 0.9518], ["O", 0.8914, 0.3476, 0.7977], ["Al", 0.1803, 0.4646, 0.7399], ["B", 0.8913, 0.5538, 0.6406], ["O", 0.633, 0.8127, 0.9636], ["O", 0.1187, 0.2573, 0.8646], ["O", 0.5046, 0.9904, 0.9648], ["O", 0.546, 0.8194, 0.7204], ["O", 0.4811, 0.5943, 0.6774], ["O", 0.4761, 0.459, 0.967], ["Al", 0.5292, 0.2086, 0.6455], ["Al", 0.5281, 0.8586, 0.9427], ["O", 0.7879, 0.4531, 0.7253], ["Al", 0.0992, 0.6214, 0.8401], ["Al", 0.5222, 0.7078, 0.6471], ["O", 0.2927, 0.3016, 0.6866], ["O", 0.9852, 0.5181, 0.626], ["O", 0.3353, 0.192, 0.9656], ["O", 0.488, 0.5174, 0.6294]]}, "definitions": "The barrier for holes is the channel's valence edge less the insulator's, and that for electrons is the insulator's conduction edge less the channel's. By our own rule, the glass's valence edge passes over one filled level for every 20 anions, which in oxides usually puts it 0.2 to 0.7 eV under the highest, and with nitrogen can put it further. Its conduction edge passes over up to as many empty levels that are spread over fewer than ten atoms.", "run_times": ["r²SCAN and HSE06 on the channel's crystal (8 atoms): 8 s on 16 vCPUs (Intel Xeon).", "melt, quench and vibrations of the glass with PET-MAD, 6 runs (125 atoms): 1,975 to 2,068 s each on 4 vCPUs (AMD EPYC).", "r²SCAN relaxation of the glass in the DFT code, 6 runs (125 atoms): 173 to 475 s each on 16 vCPUs (AMD EPYC, Intel Xeon).", "levels of the glass in the DFT code, once with HSE06 and twice with dielectric-dependent PBE0, 6 runs (125 atoms): 209 to 806 s each on 16 vCPUs (AMD EPYC).", "melt and quench of the insulator on the channel with PET-MAD, 10 runs (295 atoms): 1,276 to 2,030 s each on 16 vCPUs (AMD EPYC).", "r²SCAN relaxation of the stack in the DFT code, 10 runs (391 atoms): 127 to 866 s each on 16 vCPUs (AMD EPYC, Intel Xeon)."]}